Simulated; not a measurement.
{"formula": "Mn2Ge", "space_group": "P6_3/mmc", "property": "altermagnetism and spin splitting", "method": {"name": "r²SCAN", "program": "dft", "known_error": "Its classing of a given order agreed with a second analysis for all 137 antiferromagnets in our tests, so it is as sure as the calculated order and structure."}, "notes": ["These values belong to the calculated collinear order, which may well not be the real one, and another order would have others.", "The remaining notes are on the crystal's structure and ground state.", "A real form can lie above another if it is made at high pressure or temperature. DFT can also misrank two forms, as r²SCAN puts rutile above anatase, and hcp Co above bcc.", "A non-collinear magnetic order, of which none was calculated, may be lower.", "r²SCAN can give a metal moments that are too large, or that the real one lacks, and can choose the wrong order.", "r²SCAN's large moments on Mn made several metals' volumes over 5% too large in our tests."], "caution": "The crystal's structure or ground state is in some doubt; see the notes after the results.", "values": {"is_altermagnet": false, "largest_spin_moment_within_a_sphere_μB": 3.69, "best_other_order_less_best_altermagnet_meV_per_magnetic_atom": -183}, "structure": {"cell": {"a": 4.325, "c": 5.344}, "sites": [["Mn", "2a", 0, 0, 0], ["Mn", "2c", "1/3", "2/3", 0.25], ["Ge", "2d", "1/3", "2/3", 0.75]], "relaxed_in": "r²SCAN", "starting_structure": "a calculated one from the Materials Project"}, "ground_state": {"method": "r²SCAN", "program": "dft", "energy_above_hull_meV_per_atom": 29, "magnetic_order": "antiferromagnetic"}, "notes_on_the_results": {"notes": ["In the calculated order, spins are parallel out to 2.67 Å, and opposed in half of the Mn1–Mn2 pairs at 2.83 Å and in 1/3 of the Mn2–Mn2 pairs at 3.66 Å. An element's sites are numbered as they come in the structure. The real crystal's pattern can be another.", "It isn't an altermagnet, since a translation takes one spin's atoms to the other's, which makes the two spins' bands the same at every k-point. Of the orders that were searched, the best altermagnet lies 183 meV per Mn higher. That compares the best order of each sort on the structure and k-points of the search's rougher runs, and so leaves out what each gains by relaxing.", "The remaining notes are on the crystal's structure and ground state.", "Another structure of this formula, one built by analogy with a form of Ni₂Ge, in space group Pnma, lies 15 meV per atom below the crystal.", "In its magnetic order, a distortion strains the crystal by up to 0.7% and shifts atoms by up to 0.04 Å, which is averaged out in the structure that is given."]}}